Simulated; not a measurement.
{"formula": "Ag7TaS6", "space_group": "Pc", "property": "point defect", "of": {"defect": "interstitial S"}, "method": {"name": "r²SCAN supercell at one k-point, searched from several starting structures in PBEsol, corrected for its size, and set against HSE06's band edges", "program": "VASP 6.6.1, with our DFT code for the band edges and the permittivity, and pydefect 0.10.1 for the correction"}, "notes": ["The remaining notes are on the crystal's structure and ground state.", "r²SCAN puts Cu's and Ag's filled d levels too high, so such a compound's gap is typically 0.6 to 1.1 eV too narrow, and can close."], "caution": "Some of these results are doubtful; see the notes after them.", "values": {"host_band_gap_eV": 1.69, "stable_charges": [0], "transition_levels": [], "formation_energy_with_fermi_level_at_valence_band_top_eV": {"+2": 0.99, "0": 0.67, "-1": 2.73, "-2": 4.24}, "formation_energy_with_fermi_level_in_mid_gap_eV": 0.67, "growth_for_these_energies": {"favours_the_defect": "most", "chemical_potentials_from_elements_at_0_K_eV": {"S": -0.04}, "in_equilibrium_with": ["the phases into which the crystal would decompose, in its place", "solid Ag₂S from the Materials Project", "solid AgS₂ (structure by analogy)"]}, "opposite_growth": {"chemical_potentials_from_elements_at_0_K_eV": {"S": -0.38}, "in_equilibrium_with": ["the phases into which the crystal would decompose, in its place", "elemental Ag", "solid Ag₂S from the Materials Project"], "adds_to_formation_energy_eV": 0.34}}, "structure": {"cell": {"a": 7.75, "b": 7.264, "c": 13.249, "beta": 126.58}, "sites": [["Ag", "2a", 0, 0.0147, 0], ["Ag", "2a", 0.0302, 0.4277, 0.9606], ["Ag", "2a", 0.2802, 0.4695, 0.7588], ["Ag", "2a", 0.4436, 0.1406, 0.9361], ["Ag", "2a", 0.6183, 0.2134, 0.7972], ["Ag", "2a", 0.8293, 0.344, 0.5662], ["Ag", "2a", 0.9599, 0.0347, 0.1987], ["Ta", "2a", 0.5727, 0.2479, 0.2615], ["S", "2a", 0.4624, 0.2341, 0.3892], ["S", "2a", 0.4212, 0.0115, 0.1198], ["S", "2a", 0.443, 0.4931, 0.6381], ["S", "2a", 0.8188, 0.273, 0.0325], ["S", "2a", 0.9391, 0.2471, 0.3629], ["S", "2a", 1.0669, 0.2691, 0.7964]], "relaxed_in": "r²SCAN", "starting_structure": "a measured one from the Crystallography Open Database"}, "ground_state": {"method": "r²SCAN", "program": "our DFT code", "energy_above_hull_meV_per_atom": 8, "magnetic_order": "none"}, "notes_on_the_results": {"notes": ["Charges from +4 to −2 were calculated, in a supercell of 56 atoms whose images lie 10.6 Å apart. There, at one mean-value k-point, away from Γ, VASP relaxed 23 defect structures with PBEsol, and then, with r²SCAN, the best at each charge that the defect held. A relaxation stops, often at its first step in the second functional, once it is predicted to gain under 4 meV more in the first or 8 meV in the second, and that gain is counted. One that runs out of steps may have up to 50 meV left. The size correction (after Kumagai and Oba) uses a static permittivity taken as 12.2 to 17.5 by axis. In our DFT code's perturbation theory with r²SCAN a polar vibration is too near zero in frequency to fix the permittivity, and that vibration is taken as real and very soft.", "Aligned by the mean electrostatic potential, HSE06's valence-band top lies 0.45 eV below r²SCAN's, and its conduction-band bottom 0.15 eV above r²SCAN's, whose gap is 1.09 eV with the supercell's settings. These values leave out spin–orbit coupling, which hardly changes the ground state's gap. Unless it is said below, a deep level stays put while those edges move, so its depth changes by that edge's shift.", "The defect is neutral at every Fermi level, with no level in the gap. No positive state was found to be stable in the gap (though the crossing (+2/0) lies only 0.16 eV inside the valence band). No negative state was found to be stable in the gap (though the crossing (0/−2) lies only 0.09 eV inside the conduction band).", "At a charge of 0, it has 1 S at 2.09 Å and 1 Ta at 2.47 Å, and one S atom has moved 1.0 Å away from it.", "At a charge of −2 it or the atoms near it can rearrange, but the best such structure that was found misses being stable by 0.19 eV where it comes nearest: it has 4 Ag at 2.46 to 2.78 Å, 1 Ta at 2.51 Å and 1 S at 2.95 Å, and one S atom has moved 0.9 Å away from it.", "These energies put the crystal 8 meV per atom above its competing phases of other formulas, which is within the functional's error, so it is taken as level with them, which narrows the chemical potentials' range or fixes them. From its element at 0 K, whatever else that would form, it costs 0.04 eV less.", "At a charge of +2, 0 and −2 at least one starting structure didn't settle, or rearranged the whole cell, and is left out.", "These further numbers aren't settled. A state at a charge of +1 isn't counted, since a carrier is too loosely held for this method to be trusted on its energy. If it is counted, then by r²SCAN's own states, at +2, +1, 0, −1 and −2, (+1/0) lies 0.07 eV above the valence-band top. A carrier in a wide orbital is counted from its band edge there, and moves with it from r²SCAN to HSE06. The energy of so spread a hole depends on the cell. At its one k-point, the perfect crystal's highest filled level lies 0.14 eV below the valence-band top.", "At a charge of +2, where it isn't stable, the last carriers may be the band's own, which only so small a cell holds near the defect. Only its likeliest places were calculated, so a lower one may have been missed. Only the nearest neighbours are listed, so longer bonds may be left out.", "The remaining notes are on the crystal's structure and ground state.", "The crystal's relaxation moved far from the starting structure.", "Learned potentials relaxed some other structures of this formula and put them higher, and DFT didn't calculate them, so one may still be lower."], "on_the_method": {"known_error": "This sort of defect wasn't checked systematically, but donors' levels deeper than 0.1 eV were 0.4 eV from measured ones on average, and anion vacancies' 0.6 eV; formation energies were 0.5 eV off for Schottky and Frenkel pairs, nearly all in halides, and a like calculation of neutral oxygen vacancies was 0.8 eV off."}}, "run_times": {"this_property": ["Our DFT code, r²SCAN single point (28 atoms, 18 k-points): 32 s on 4 vCPUs (AMD EPYC).", "Our DFT code, HSE06 single point with band energies (28 atoms, 24 k-points, bands at 3 k-points): 7.0 min on 32 vCPUs (AMD EPYC).", "Our DFT code, r²SCAN single point with band energies (28 atoms, 32 k-points, bands at 4 k-points): 16 s on 16 vCPUs (AMD EPYC).", "Our DFT code, r²SCAN DFPT Γ-point phonons, permittivity and Born charges with their ground state (28 atoms, 36 k-points, further k-points of its own for the field's response): 8.7 min on 16 vCPUs (AMD EPYC).", "Our DFT code, r²SCAN DFPT Γ-point phonons with their ground state (28 atoms, 150 k-points): 22 min on 16 vCPUs (AMD EPYC).", "pydefect, finite-size charge corrections, 28 runs: 2 to 4 s each on 4 vCPUs (AMD EPYC), summing to 79 s.", "Its runs, timed or not, include those on the perfect crystal, and any on an element, but not those behind its hull of competing phases."]}}